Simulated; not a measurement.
{"formula": "Cs4LiCa3Br12", "space_group": "Im-3m", "property": "electric field gradients and quadrupole couplings", "method": {"name": "r²SCAN+rVV10", "program": "dft", "known_error": "In our tests on 74 crystals, none a known magnet or with a U, 83 quadrupole couplings lay typically 10% from the measured ones, but small ones can be far off, and in four salts with nearly degenerate d orbitals Fe's Mössbauer splittings were mostly 1.6 to 3 times too large."}, "notes": ["The gradients are for atoms at rest. Vzz is the tensor's principal value of largest size. A coupling is the size of eQVzz/h, for the isotope's tabulated quadrupole moment Q (Stone, IAEA, INDC(NDS)-0833, 2021). A site's number counts its element's sites in the structure's order.", "The gradients are those of the magnetic state, whose order, uneven filling of the orbitals or slight distortion can give a site a gradient or an asymmetry that the structure's symmetry forbids. Where it makes a site's atoms differ, the largest is given. An NQR line leaves out the hyperfine field of that order, which would split it.", "The remaining notes are on the crystal's structure and ground state.", "Without a U, r²SCAN+rVV10 can turn an insulating oxide or halide with moments into a metal.", "r²SCAN+rVV10 can give a metal moments that are too large, or that the real one lacks, and can choose the wrong order."], "caution": "Some of these results are doubtful; see the notes after them.", "structure": {"cell": {"a": 11.177}, "sites": [["Cs", "8c", 0.25, 0.25, 0.25], ["Li", "2a", 0, 0, 0], ["Ca", "6b", 0, 0.5, 0.5], ["Br", "12d", 0.25, 0, 0.5], ["Br", "12e", 0.2443, 0, 0]], "relaxed_in": "r²SCAN+rVV10", "starting_structure": "a calculated one from the Alexandria database"}, "values": {"sites": {"Cs": {"Vzz_1e21_V_per_m2": -1.54, "asymmetry": 0.0, "isotope": "133Cs", "quadrupole_coupling_size_MHz": 0.128, "highest_NQR_line_MHz": 0.027}, "Li": {"Vzz_1e21_V_per_m2": 0.0}, "Ca": {"Vzz_1e21_V_per_m2": 0.04, "asymmetry": 0.0, "isotope": "43Ca", "quadrupole_coupling_size_MHz": 0.041, "highest_NQR_line_MHz": 0.009}, "Br1": {"Vzz_1e21_V_per_m2": 4.4, "asymmetry": 0.0, "Vzz_axis": "along ⟨100⟩ (towards a neighbouring Ca)", "isotope": "79Br", "quadrupole_coupling_size_MHz": 32.9, "highest_NQR_line_MHz": 16.4}, "Br2": {"Vzz_1e21_V_per_m2": -0.16, "asymmetry": 0.0, "Vzz_axis": "along ⟨100⟩ (along its bonds to Ca and Li)", "isotope": "79Br", "quadrupole_coupling_size_MHz": 1.2, "highest_NQR_line_MHz": 0.601}}}, "ground_state": {"method": "r²SCAN+rVV10", "program": "dft", "energy_above_hull_meV_per_atom": 48, "magnetic_order": "ferromagnetic", "kind_of_order_is_decided_in_this_method": false}, "notes_on_the_results": {"notes": ["At Br2, a coarser mesh of k-points changes the gradient by 6%.", "By Löwdin's projections, Br1's p orbital along the axis of Vzz holds 1.79 electrons, and the two across it 1.83 each on average; Br2's p orbital along the axis of Vzz holds 1.84 electrons, and the two across it 1.81 each on average. These counts move charge from anions to cations, so they compare only between sites with like neighbours, and to about 0.03 electron. In our tests an imbalance of under 0.2 electron followed the gradient poorly.", "At Cs and Ca, a coarser mesh of k-points may change the gradient by up to a quarter, or by 0.04 × 10²¹ V/m² where it is small.", "The remaining notes are on the crystal's structure and ground state.", "The magnetic order is undecided, since the lowest states are too close to rank with confidence.", "The ground state's Fermi level lies less than 0.1 eV below a gap of about 5.2 eV, with 1 hole between them for every 20 atoms. A functional without exact exchange, or a high symmetry, can spread out a carrier that the real crystal traps."]}, "run_times": {"this_property": ["r²SCAN+rVV10 single point with electric field gradients, 2 runs (20 atoms, spin-polarised): 37 s (5×5×5 k-mesh) and 54 s (7×7×7 k-mesh) on 16 vCPUs (Intel Xeon).", "r²SCAN+rVV10 single point (20 atoms, 5×5×5 k-mesh, spin-polarised): 50 s on 16 vCPUs (Intel Xeon).", "Together these used 38 vCPU-minutes."]}}